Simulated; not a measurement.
{"formula": "C28H26N2Te2", "space_group": "P-1", "property": "orbital make-up of the electronic states", "method": {"name": "r²SCAN+rVV10, with Löwdin's projections of the states", "program": "our DFT code", "known_error": "In our tests on 61 crystals, our DFT code and VASP agreed within 0.05 eV on a centre and 1 point on a share nine times in ten, but another choice of orbitals often changes a share by 10 to 60% of itself, and typically moves a centre by 0.1 eV, or by 0.3 for an early metal's d and 0.7 for a metal's p."}, "notes": ["Our DFT code projects the states on free atoms' orbitals, made orthogonal by Löwdin's method, and our own script averages over energy, so counts and shares are approximate.", "A shell's centre is the mean energy of the middle 80% of its filled states, over all its element's atoms, and its marks are the means around their 10% and 90% points. Its count includes its share of the bonds, so a formally empty shell has one too.", "What a shell has below the lowest energy that is counted, as in the 2s bands of N, O and F, is left out, so its count can be short.", "Energies are from the valence-band top, and states are counted down to −12 eV, or −17 for Te 5s. A shell may have gaps between its marks, so its centre is a mean and needn't be a level. Weight in a distant band can pull a mark far out, and the centre too.", "The shares of the highest filled and the lowest empty state are means over any states that are degenerate with them. Those within 0.3 eV can differ, since a flatter band nearby can outweigh that state.", "The rest of the states lies in shells that aren't named, such as most elements' outer s, or in no orbital, as between the atoms.", "These states are calculated without spin–orbit coupling, which would split Te 5p."], "caution": "The crystal's structure or ground state is in some doubt; see the notes after the results.", "values": {"filled_shells": {"C 2p": {"electrons_per_atom": 2.9, "centre_eV": -5.19, "lower_mark_eV": -9.5, "upper_mark_eV": -1.7}, "H 1s": {"electrons_per_atom": 0.7, "centre_eV": -5.88, "lower_mark_eV": -9.5, "upper_mark_eV": -3.6}, "N 2p": {"electrons_per_atom": 3.2, "centre_eV": -5.28, "lower_mark_eV": -9.6, "upper_mark_eV": -0.8}, "Te 5s": {"electrons_per_atom": 1.8, "centre_eV": -10.05, "lower_mark_eV": -13.2, "upper_mark_eV": -3.7}, "Te 5p": {"electrons_per_atom": 3.6, "centre_eV": -2.17, "lower_mark_eV": -5.8, "upper_mark_eV": -0.2}}, "shares_within_0.3_eV_of_the_valence_band_top_percent": {"Te 5p": 66, "C 2p": 28, "N 2p": 4, "the rest": 2}, "shares_within_0.3_eV_of_the_conduction_band_bottom_percent": {"C 2p": 42, "N 2p": 41, "Te 5p": 14, "the rest": 3}, "shares_of_the_highest_filled_state_percent": {"Te 5p": 67, "C 2p": 29, "N 2p": 2, "the rest": 1}, "shares_of_the_lowest_empty_state_percent": {"C 2p": 40, "N 2p": 39, "Te 5p": 18, "the rest": 3}}, "structure": {"cell": {"a": 5.853, "b": 7.662, "c": 13.825, "alpha": 100.36, "beta": 90.21, "gamma": 106.13}, "sites": [["C", "2i", 0.011, 0.036, 0.1906], ["C", "2i", 0.204, 0.3851, 0.4481], ["C", "2i", 0.2341, 0.0932, 0.8361], ["C", "2i", 0.2853, 0.4688, 0.3668], ["C", "2i", 0.2947, 0.245, 0.4708], ["C", "2i", 0.2998, 0.6807, 0.1155], ["C", "2i", 0.3241, 0.1481, 0.9341], ["C", "2i", 0.3499, 0.6823, 0.9351], ["C", "2i", 0.3819, 0.1551, 0.7631], ["C", "2i", 0.3851, 0.7327, 0.2136], ["C", "2i", 0.4444, 0.7396, 0.0404], ["C", "2i", 0.4608, 0.4122, 0.3126], ["C", "2i", 0.4483, 0.7243, 0.6632], ["C", "2i", 0.467, 0.1901, 0.4156], ["H", "2i", 0.0213, 0.1744, 0.1768], ["H", "2i", 0.0614, 0.0514, 0.2684], ["H", "2i", 0.1455, -0.0122, 0.1477], ["H", "2i", 0.1175, 0.5963, 0.0964], ["H", "2i", 0.1713, 0.6985, 0.9276], ["H", "2i", 0.2122, 0.0996, 0.9919], ["H", "2i", 0.2273, 0.1834, 0.5335], ["H", "2i", 0.314, 0.1117, 0.6868], ["H", "2i", 0.3095, 0.7634, 0.7061], ["H", "2i", 0.3369, 0.5364, 0.9074], ["H", "2i", 0.4644, 0.7646, 0.8879], ["H", "2i", 0.4624, 0.9167, 0.5656], ["H", "2i", 0.4704, 0.5228, 0.7487], ["N", "2i", 0.0425, 0.4385, 0.5117], ["Te", "2i", 0.1462, 0.6741, 0.3296]], "relaxed_in": "r²SCAN+rVV10", "starting_structure": "a measured one from the Crystallography Open Database"}, "ground_state": {"method": "r²SCAN+rVV10", "program": "our DFT code", "energy_above_hull_meV_per_atom": 199, "magnetic_order": "none"}, "notes_on_the_results": {"notes": ["The remaining notes are on the crystal's structure and ground state.", "Its volume ends 5% smaller than in the measured structure from which it began. The calculation leaves out thermal and zero-point expansion.", "In our tests on crystals of molecules, so narrow a gap in r²SCAN+rVV10 was typically 25 to 40% narrower than HSE06's, which may itself be too narrow."]}, "run_times": {"this_property": ["Our DFT code, r²SCAN+rVV10 single point with density of states (58 atoms, 60 k-points, 320-point k-mesh for the density of states): 1.9 min on 16 vCPUs (AMD EPYC)."]}}